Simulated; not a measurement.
{"formula": "Ba2CaMgAl2F14", "space_group": "C2/c", "property": "Seebeck coefficient against doping and temperature", "of": {"carriers": "electrons"}, "method": {"name": "Boltzmann equation at a constant relaxation time, on r²SCAN's bands with spin–orbit coupling", "program": "The DFT code and BoltzTraP2 26.3.1", "known_error": "In our only tests with gaps over 1 eV in r²SCAN, on three oxides and TiCoSb, whose gaps reach 2.2 eV, it fell short of all 14 measured coefficients, typically by a third. Our checks add no k-points between the lines that a note describes, so a value can occasionally be off by several times what they show, above all where many bands cross near an edge, as in a supercell."}, "notes": ["Each mass is that of one parabolic band with as many electrons and the same conductivity or Seebeck coefficient.", "The values without an axis are for grains of all orientations side by side. In so low a symmetry the axes are the conductivity's principal ones, which are found anew at each doping and temperature.", "While one sign of carrier conducts, the coefficient depends on how the relaxation time changes with energy, and not on its length. The second set of values has scattering in proportion to the density of states, which in doped crystals missed measurements by more, nearly always falling short, and sometimes had the wrong sign.", "The highest power factor is sought among the dopings of 10¹⁷ to 10²¹ per cm³ that give the coefficient the carriers' own sign, and leave the Fermi level within 0.5 eV of the gap.", "Doping only moves the Fermi level in the static crystal's bands, which is crude at 10²¹ per cm³. Phonon drag and polarons are left out, and whether the crystal can be so doped or so heated isn't calculated.", "The remaining notes are on the crystal's structure and ground state.", "The gap of a halide in r²SCAN is typically 25 to 35% too narrow, by our tests."], "caution": "Some of these results are doubtful; see the notes after them.", "structure": {"cell": {"a": 13.57, "b": 5.198, "c": 14.58, "beta": 92.08}, "sites": [["Ba", "8f", 0.192, 0.4618, 0.1179], ["Ca", "4e", 0, 0.938, 0.25], ["Mg", "4a", 0, 0, 0], ["Al", "8f", 0.116, 0.4949, 0.3785], ["F", "8f", 0.0072, 0.4403, 0.6592], ["F", "8f", 0.0663, 0.0522, 0.1192], ["F", "8f", 0.0783, 0.3124, 0.4765], ["F", "8f", 0.1124, 0.2114, 0.9492], ["F", "8f", 0.1271, 0.218, 0.3063], ["F", "8f", 0.1587, 0.3017, 0.7847], ["F", "8f", 0.2406, 0.459, 0.422]], "relaxed_in": "r²SCAN", "starting_structure": "a measured one from the Crystallography Open Database"}, "values": {"net_doping_per_cm3": [1e+18, 1e+19, 1e+20, 1e+21], "seebeck_coefficient_microvolt_per_K": {"300 K": [-410, -218, -71, null], "600 K": [-500, -304, -128, null], "900 K": [-552, -355, -169, null]}, "seebeck_coefficient_with_scattering_by_density_of_states_microvolt_per_K": {"300 K": [-365, -177, -46, null], "600 K": [-452, -258, -91, null], "900 K": [-503, -306, -125, null]}, "seebeck_coefficient_by_axis_microvolt_per_K": {"best conducting": {"300 K": [-410, -219, -72, null], "600 K": [-500, -305, -129, null], "900 K": [-553, -356, -170, null]}, "second": {"300 K": [-409, -218, -71, null], "600 K": [-499, -304, -128, null], "900 K": [-552, -355, -170, null]}, "third": {"300 K": [-409, -218, -70, null], "600 K": [-498, -303, -127, null], "900 K": [-550, -353, -168, null]}}, "conductivity_over_relaxation_time_1e18_per_ohm_m_s": {"300 K": [0.053, 0.53, 5.1, null], "600 K": [0.052, 0.52, 5.0, null], "900 K": [0.05, 0.5, 4.9, null]}, "conductivity_over_relaxation_time_by_axis_1e18_per_ohm_m_s": {"best conducting": {"300 K": [0.057, 0.57, 5.5, null], "600 K": [0.056, 0.56, 5.5, null], "900 K": [0.054, 0.54, 5.3, null]}, "second": {"300 K": [0.053, 0.52, 5.1, null], "600 K": [0.051, 0.51, 5.0, null], "900 K": [0.05, 0.49, 4.8, null]}, "third": {"300 K": [0.05, 0.5, 4.8, null], "600 K": [0.048, 0.48, 4.7, null], "900 K": [0.047, 0.46, 4.5, null]}}, "fermi_level_above_the_conduction_band_bottom_eV": {"300 K": [-0.06, 0.01, 0.14, null], "600 K": [-0.17, -0.04, 0.13, null], "900 K": [-0.3, -0.12, 0.1, null]}, "conductivity_mass_in_electron_masses": {"300 K": [0.53, 0.53, 0.55, null], "600 K": [0.54, 0.55, 0.56, null], "900 K": [0.56, 0.56, 0.58, null]}, "seebeck_mass_in_electron_masses": {"300 K": [0.52, 0.52, 0.53, null], "600 K": [0.52, 0.52, 0.53, null], "900 K": [0.52, 0.52, 0.52, null]}, "highest_power_factor_over_relaxation_time_1e10_W_per_m_K2_s": {"300 K": 3.0, "600 K": 8.2, "900 K": 14}, "doping_at_that_power_factor_per_cm3": {"300 K": 3e+19, "600 K": 9e+19, "900 K": 1e+20}, "seebeck_coefficient_at_that_power_factor_microvolt_per_K": {"300 K": -129, "600 K": -136, "900 K": -145}, "gap_of_these_bands_eV": 8.43}, "ground_state": {"method": "r²SCAN", "program": "dft", "energy_above_hull_meV_per_atom": 0, "magnetic_order": "none"}, "notes_on_the_results": {"notes": ["The bands have a gap of 8.43 eV, against a gap of 8.43 eV without spin–orbit coupling.", "The sums count the calculated bands' states within 1.2 eV of the band edges, with BoltzTraP2's limit on the Fermi function's argument (fd._FD_XMAX) set to 60. For the second set, our script finds the mean squared velocity at each energy in bins of 0.005 meV, on up to eight randomly shifted k-meshes.", "BoltzTraP2 interpolated the bands from 538 k-points that symmetry leaves distinct, and misses further points near the edges by about 1 meV. The crystal's lattice planes lie up to 14.6 Å apart, so each k-point near a band edge was put on a line of 16 across the zone, at right angles to those planes. As a check, the sums were repeated with lines of half as many, and with a Fourier series that is smoother from one line to the next, each time with other random shifts. That changes the given tables of Seebeck coefficients and conductivities by 2% or less, with a coefficient's size taken as at least 86 μV/K and at most 500.", "A null Seebeck coefficient at one doping is where the Fermi level would lie over 0.5 eV beyond the gap, which wasn't calculated."]}, "run_times": {"this_property": ["r²SCAN+SOC single point with band energies, 3 runs (40 atoms, 24 k-points): from 61 s (bands at 28 k-points) to 3.5 min (bands at 61 k-points) on 16 vCPUs (AMD EPYC), summing to 6.8 min.", "r²SCAN+SOC single point with band energies, 3 runs (40 atoms, 24 k-points): from 4.0 min to 13 min (both of those: bands at 137 k-points) on 16 vCPUs (Intel Xeon), summing to 29 min.", "BoltzTraP2, band interpolation and Boltzmann transport, 3 runs (40 atoms, 40 bands): from 58 s (274 irreducible k-points) to 92 s (538 irreducible k-points) on 4 vCPUs (Intel Xeon), summing to 3.8 min.", "Together these used 9.9 vCPU-hours."]}}